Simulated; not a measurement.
{"formula": "Li2MnOF3", "space_group": "P4_1", "property": "magnetic ordering temperature, exchange couplings and magnons", "method": {"name": "r²SCAN+U (U = 1.7 eV on Mn) fit to collinear orders' energies, with a classical Monte Carlo", "program": "The DFT code and UppASD 6.0.2", "known_error": "On oxides and fluorides with a U it was mostly too low, and came within a quarter of the measured ordering temperature for 7 of 9 in our first test but only 1 of 11 in a second, where it gave 0.1 to 2 times the measured one, and it was far too high for a ferromagnetic iodide."}, "notes": ["These values belong to the calculated collinear order, which may well not be the real one, and another order would have others.", "The couplings are from the energies of collinear orders, with the relaxed crystal held. 13 runs were made, in cells of up to 56 atoms. The k-meshes have 16 to 36 points.", "The Curie–Weiss temperature is much rougher than an ordering temperature, and can have the wrong sign where couplings compete.", "A coupling's neighbours are the number of such pairs that an atom of its first site has, on average.", "With the same couplings, quantum spins S would have mean-field and Curie–Weiss temperatures (S + 1)/S times as large as these classical ones.", "With a U the couplings and magnons may still be too strong. Classical spins order too low, which can hide that in the temperature.", "The remaining notes are on the crystal's structure and ground state.", "In our tests on five chlorides and bromides, the gap in r²SCAN with a U was up to 1.5 eV too narrow. We have tested no fluoride, whose gap may be several eV too narrow.", "r²SCAN+U can choose the wrong magnetic order, or give one to a crystal that really has none."], "caution": "The crystal's structure or ground state is in some doubt; see the notes after the results.", "structure": {"cell": {"a": 5.939, "c": 8.13}, "sites": [["Li", "4a", 0.0177, 0.2305, 0], ["Li", "4a", 0.2425, 0.7348, 0.1134], ["Mn", "4a", 0.2432, 0.5027, 0.7508], ["O", "4a", 0.28, 0.4654, 0.9766], ["F", "4a", -0.0045, 0.7565, 0.7366], ["F", "4a", 0.024, 0.2598, 0.7515], ["F", "4a", 0.2192, 0.4994, 0.5087]], "relaxed_in": "r²SCAN+U (U = 1.7 eV on Mn)", "starting_structure": "a calculated one from the Materials Project"}, "values": {"curie_temperature_K": 24, "mean_field_temperature_K": 133, "curie_weiss_temperature_K": 133, "model_keeps_the_order": true, "magnon_bandwidth_meV": 33, "spin_wave_stiffness_meV_Å2": 6.2, "exchange_stiffness_pJ_per_m": 0.14, "mean_spins_with_what_they_induce_μB": {"Mn": 4.0}, "chief_couplings": [{"pair": "Mn–Mn", "distance_Å": 2.96, "neighbours": 2, "J_meV": 16.4}, {"pair": "Mn–Mn", "distance_Å": 5.08, "neighbours": 2, "J_meV": 0.6}, {"pair": "Mn–Mn", "distance_Å": 5.08, "neighbours": 2, "J_meV": 0.07}, {"pair": "Mn–Mn", "distance_Å": 5.11, "neighbours": 2, "J_meV": 0.07}, {"pair": "Mn–Mn", "distance_Å": 5.94, "neighbours": 2, "J_meV": 0.14}]}, "ground_state": {"method": "r²SCAN+U", "program": "dft", "energy_above_hull_meV_per_atom": 49, "magnetic_order": "ferromagnetic", "kind_of_order_is_decided_in_this_method": false}, "notes_on_the_results": {"notes": ["They are fitted to E = −Σ J e·e over pairs of unit vectors, so a positive J favours parallel spins. There are 7 couplings, out to 5.9 Å, which take in those of longer bonds. Of the couplings, 2 are too small to tell from none, and taken as none. The fit misses the energies by 0.04 meV per spin, where those energies span 33 meV per spin.", "All of one atom's couplings add up to: Mn +34.5 meV.", "In the model this order is stable against every small turn, so no spiral, canting or other order lies lower.", "The magnons are from linear spin-wave theory without anisotropy. Their stiffness is the geometric mean of three principal values that run from 2.5 to 39 meV Å².", "The remaining notes are on the crystal's structure and ground state.", "The magnetic order is undecided, since the lowest states are too close to rank with confidence.", "The gap depends on the order: in r²SCAN+U and on the same k-points, another state, with opposed spins and no net moment, has a gap that is 0.07 eV wider."]}, "run_times": {"this_property": ["r²SCAN+U single point, 12 runs (spin-polarised): from 12 s (56 atoms, 3×3×3 k-mesh) to 43 s (56 atoms, 16 k-points) on 16 vCPUs, summing to 5.6 min.", "r²SCAN+U single point (28 atoms, 36 k-points, spin-polarised): 36 s on 4 vCPUs (Intel Xeon).", "UppASD, classical Heisenberg Monte Carlo temperature scan with the model's ground state and spin waves (4 spins and 20 couplings per cell, supercells of some thousands of spins): 18 s on 16 vCPUs (AMD EPYC).", "Together these used 96 vCPU-minutes."]}}